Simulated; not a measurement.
{"formula": "Co2NiP", "space_group": "I-4", "property": "Bader charges", "method": {"name": "r²SCAN, with Bader's analysis of the density", "program": "our DFT code", "known_error": "In our tests on over 100 crystals, our DFT code's and VASP's mean charges of an element differed by 0.01 e in the median, and by about 0.3 e at most, in perchlorates, where our DFT code's match a calculation with all the electrons."}, "notes": ["A Bader charge is not an oxidation state: in a salt it's usually smaller, and in an alloy it also counts how the atoms share the space.", "Our own script averages the atoms' charges, and gives any maximum of the density on a bond between two like atoms of a non-metal or metalloid to those atoms.", "Electrons between the atoms, as in an electride, count as an atom's unless the density has a maximum there.", "The remaining notes are on the crystal's structure and ground state.", "r²SCAN puts the magnetic metals Cr, Fe and Co too low in energy beside many of their compounds, so one that has been made can seem unstable, most of all where that element is among its competing phases.", "r²SCAN can give a metal moments that are too large, or that the real one lacks, and can choose the wrong order."], "caution": "The crystal's structure or ground state is in some doubt; see the notes after the results.", "structure": {"cell": {"a": 8.938, "c": 4.273}, "sites": [["Co", "8g", 0.0338, 0.1326, 0.226], ["Co", "8g", 0.0754, 0.6029, 0.0058], ["Ni", "8g", 0.1668, 0.7195, 0.4976], ["P", "8g", 0.0508, 0.2069, 0.736]], "relaxed_in": "r²SCAN", "starting_structure": "a guess, made by putting other elements into another crystal's structure, and relaxing or resizing it with learned potentials"}, "values": {"mean_charges_e": {"Co": 0.24, "Ni": 0.03, "P": -0.51}, "mean_basin_volumes_Å3": {"Co": 10.1, "Ni": 10.4, "P": 12.2}}, "ground_state": {"method": "r²SCAN", "program": "our DFT code", "energy_above_hull_meV_per_atom": 76, "magnetic_order": "ferrimagnetic", "kind_of_order_is_decided_in_this_method": false}, "notes_on_the_results": {"notes": ["The remaining notes are on the crystal's structure and ground state.", "The magnetic order is undecided, since the lowest states are too close to rank with confidence."]}, "run_times": {"this_property": ["Our DFT code, r²SCAN single point with Bader charges (16 atoms, 648 k-points, spin-polarised): 4.0 min on 16 vCPUs (Intel Xeon)."]}}